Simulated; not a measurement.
{"defect": "Ge in place of Si", "place": "1.8 Å into the amorphous SiO₂ from interface 2, strained Si₀.₇₅Ge₀.₂₅(001) under SiO₂", "stack": "SiO₂ on strained Si₀.₇₅Ge₀.₂₅(001)", "series": ["Ge on the Si site of amorphous SiO₂ in a stack of SiO₂ on strained Si₀.₇₅Ge₀.₂₅(001), by its depth at interface 2, strained Si₀.₇₅Ge₀.₂₅(001) under SiO₂"], "model": "The clean cell has 208 atoms and is 10.9 × 10.9 Å in the plane. It repeats 18 Å of Si₀.₇₅Ge₀.₂₅ and 12 Å of amorphous SiO₂, with no vacuum. In the plane the Si₀.₇₅Ge₀.₂₅ has r²SCAN's lattice constant of Si (a = 5.444 Å). The alloy is ordered, but its atoms that bond to the film's anions are all Si, and so are those that bear H. Its band edges are those of a 16-atom cell of another order, which in r²SCAN lay within 0.06 eV (about 10% of the gap) of the mean of six random 64-atom ones. The film is one small, fully bonded network of about 2.2 g/cm³, which stands in for the glass. The channel's atoms with one, two and three bonds to O number 2, 5 and 2 at interface 1, and 2, 5 and 0 at interface 2. The cell has the bonds of a model of SiO₂ on Si(001). That is one of 48 networks that were annealed by switching bonds under a model of springs, with six H atoms on chosen sorts of site. The learned potential PET-MAD relaxed the lowest, and r²SCAN chose among eight for a low energy, a clean gap, a small field in the channel and a usual density. The cell was aged until 47 anneals and pushes with PET-MAD proposed nothing that r²SCAN put 0.01 eV lower. r²SCAN then relaxed its atoms and its period. A real interface has many local structures, and this is only one. The disorder of so small a cell leaves a built-in field of about 0.5 V/nm in the film, in HSE06, which shifts its levels with depth. The alloy's order has two planes of pure Si and two of half Ge in turn, which a trend with depth will follow. The three planes beside interface 2 have no Ge.", "method": "Plane-wave PAW DFT in our DFT code, with waves that fade out about a cutoff of 510 eV and end at 561, the one k-point (¼, ¼, ¼) and 0.01 eV of Gaussian smearing. The meta-GGA r²SCAN and the screened hybrid HSE06 each relaxed all the atoms, at a fixed lattice. The learned potential PET-MAD, which knows no charge, relaxed 48 starts near this site and proposed 10 forms. Rough neutral single points, and then the relaxed states' orbitals, suggested which charges could be stable with the Fermi level between about -1.6 and 2.5 eV on HSE06's scale below. No charge past ±4 was tried, nor past ±2 in a cell that differs from the clean one only by an O atom or an added H. r²SCAN relaxed the likeliest forms, and some that were built by rule, with the charge 0, −1 or −2. In each charge that it held, it also relaxed any new form among the lowest two that another learned potential found from those forms and 32 or more distortions. That search had two rounds, whose starts and forms are counted together, repeats included. The second had more and other distortions, and handed up to twice as many forms to r²SCAN. HSE06 relaxed the lowest of them and further starts, with the charge 0. Each charge's lowest state was then solved again, in every functional, with a free spin and a search for lower electronic states. A charge counts only if it stays at the defect. Its periodic images are removed by this study's own solution of Komsa and Pasquarello's model, with a Gaussian charge and a fitted dipole between layers of calculated permittivity, lined up at the far atoms. As a check, HSE06 relaxed each state again in a cell of twice the area, without that search. A layer's band edges are calculated apart, in the same functional on a k-mesh, and lined up by the potential at its inner atoms. They are the bulk material's, and lack a thin layer's confinement, though a monolayer's are those of the lone sheet. A crystal's have r²SCAN's shift from spin–orbit coupling, which nothing else has, and a glass's lie in the tails of its bands. No energy has vibrations or temperature.", "known_errors": "Against 10 measured levels of dangling bonds at Si and SiC under SiO₂, HSE06 was 0.58 eV off on average (28% of the gap). That failed our check, as it did no better between like cases than predicting no change. On Si its +1/0 levels were on average 0.31 eV too low (28%), and its 0/−1 levels 0.13 eV too high (12%). On SiC those of a C adatom over a second-layer C, which may not be the measured centre, were 2.01 eV too high (62%). Against 46 measured levels of main-group defects in bulk crystals, placed in the middle of such stacks' channels, HSE06 gave a value for 43, and was 0.13 eV off on average (7% of the gap). That missed our marks, but beat predicting no change between like cases. Against 24 measured levels of transition metals placed likewise, HSE06 was 0.18 eV off on average (13% of the gap). That passed our check. Against 9 measured levels in insulators, which are less surely assigned, HSE06 gave a value for 7, and was 0.54 eV off on average (8% of the insulator's calculated gap), mostly too low. That missed our marks, but beat predicting no change between like cases. Against 36 measured valence offsets at insulators, HSE06 was 0.73 eV off on average (36% of their size), mostly too low. That missed our marks, but beat predicting no change between like cases. HSE06's isotropic hyperfine couplings were a median of 22% from 9 measured ones. That missed our marks, but beat predicting no change between like cases. A 4×4 k-mesh moved r²SCAN's formation energies of seven defects by up to 0.03 eV (about 1%) in a stack on Si that is 12 Å wide, and a Si vacancy's by 0.18 eV (about 5%) in one of 11 Å. The search for forms had one round unless the method says two, and it can miss a lower one, above all in a glass. After one round, a harder search put some charge over 0.1 eV lower in r²SCAN in 18 of 70 random defects, by 0.55 eV on average (19% of those formation energies) and up to 1.3. After two, a third round did so in 8 of 50 others, by 0.47 eV on average (23% of those formation energies) and up to 1.0. A state with fewer than two unpaired electrons had our DFT code's light search for lower electronic states, and its standard one lowered none of 180 such states. In 139 defects, VASP's r²SCAN levels on the same structures differed by 0.02 eV on average (0.8% of the first layer's HSE06 gap).", "notes": ["Other charges were tried only in r²SCAN, which gave none that HSE06 took up. This cell can't show a shallow level.", "The defect may have further levels in its own layer's wider gap, since a charge whose orbital lies in the bands of Si₀.₇₅Ge₀.₂₅ can't be kept on it here."], "conventions": "Edges, levels and orbitals count from each functional's own valence edge of Si₀.₇₅Ge₀.₂₅, where that layer comes nearest to the defect. A formation energy has the Fermi level there, and exchanges atoms with Ge and Si. A solid element has its r²SCAN structure, a dense k-mesh, and no spin unless it's Cr, Mn, Fe, Co or Ni. Atoms keep their numbers in the clean stack. The near atoms' places count from the defect's centre, with z across the layers. Each is at its periodic image nearest that, so a bond may cross the cell's edge. An IAO charge is an atom's charge in our DFT code's intrinsic atomic orbitals.", "the_site_in_the_clean_stack_in_HSE06": {"atoms": [{"atom": "Si133", "bonds_angstrom": ["O 1.613", "O 1.613", "O 1.620", "O 1.626"], "bond_angles_degrees": [104.4, 105.5, 110.4, 110.4, 111.8, 114.4], "iao_charge": 1.83}]}, "band_edges_eV": {"HSE06": {"Si₀.₇₅Ge₀.₂₅": {"valence": 0.0, "conduction": 0.91}, "amorphous SiO₂": {"valence": -4.28, "conduction": 3.19}}, "HISS": {"Si₀.₇₅Ge₀.₂₅": {"valence": 0.0, "conduction": 1.17}, "amorphous SiO₂": {"valence": -4.8, "conduction": 3.74}}, "TASK": {"Si₀.₇₅Ge₀.₂₅": {"valence": 0.0, "conduction": 0.84}, "amorphous SiO₂": {"valence": -4.03, "conduction": 4.47}}, "r²SCAN": {"Si₀.₇₅Ge₀.₂₅": {"valence": 0.0, "conduction": 0.57}, "amorphous SiO₂": {"valence": -3.66, "conduction": 2.7}}, "G₀W₀ from HSE06, in the bulk crystal, on HSE06's scale, with no like correction to the defect's levels": {"known_error": "G₀W₀'s edges aren't shown to be better than the hybrids'. It has no vertex terms or vibrations, its gap of Si is 1.41 eV, or 26% over the 1.12 measured at room temperature, and a start from r²SCAN made seven crystals' gaps 6 to 15% narrower.", "Si₀.₇₅Ge₀.₂₅": {"valence": -0.55, "conduction": 0.63}}}, "lowest held charges as the Fermi level rises through the gap of Si₀.₇₅Ge₀.₂₅": {"HSE06": ["0"], "HISS": ["0"], "TASK": ["0"], "r²SCAN": ["0"]}, "charge_states": [{"charge": "0", "formation_energy_eV": {"HSE06": 3.26, "HISS": 3.48, "r²SCAN": 3.3}, "in_HSE06": {"net_spin_moment_mu_B": 0, "atoms": [{"atom": "Ge209", "bonds_angstrom": {"O178": 1.762, "O202": 1.767, "O181": 1.801, "Si2": 2.432}, "bond_angles_degrees": [90.8, 99.2, 103.5, 110.0, 125.1, 125.3], "iao_charge": 1.2}, {"atom": "Si2", "bonds_angstrom": {"O187": 1.611, "O175": 1.639, "Si13": 2.322, "Ge209": 2.432}, "bond_angles_degrees": [94.2, 107.4, 107.6, 111.4, 115.7, 118.9], "iao_charge": 1.02, "iao_charge_in_the_clean_stack": 1.05}, {"atom": "Si12", "bonds_angstrom": {"O187": 1.656, "Si17": 2.355, "Si3": 2.357, "Si20": 2.396}, "bond_angles_degrees": [102.3, 102.6, 103.3, 108.6, 118.0, 122.9], "iao_charge": 0.47, "iao_charge_in_the_clean_stack": -0.17}], "new_bonds_angstrom": {"Si2–Ge209": 2.43, "Si12–O187": 1.66, "O178–Ge209": 1.76, "O181–Ge209": 1.8, "O202–Ge209": 1.77}, "broken_bonds_angstrom": {"Si2–Si12": 3.08}, "largest_move_of_a_host_atom_angstrom": {"within 5 Å": 2.06, "beyond": 0.19}, "included_correction_for_periodic_images_eV": -0.01, "near_atoms_angstrom": {"Ge209": [0.0, 0.0, 0.0], "O178": [-1.6, -0.25, -0.69], "O202": [0.77, -1.5, -0.53], "O181": [0.64, 1.39, -0.94], "Si2": [0.47, 1.15, 2.09], "H111": [-1.83, -0.42, 1.79], "Si128": [1.43, 2.62, -0.24], "O175": [1.33, 2.35, 1.38], "Si142": [-2.56, 0.72, -1.54], "Si120": [1.54, -2.68, 0.26], "O187": [-0.91, 1.79, 2.61], "O155": [2.61, -1.97, 1.25], "O148": [-1.77, 1.28, -2.83], "O207": [-2.99, 1.99, -0.65], "O161": [0.48, -3.56, 1.12], "Si1": [-2.68, -1.36, 2.54], "O180": [0.78, 1.55, -3.62], "Si13": [1.56, -0.01, 3.78], "Si12": [-1.5, 2.85, 3.75], "Si3": [-2.54, 4.5, 2.43], "Si17": [-2.7, 1.42, 5.19], "Si20": [0.08, 4.09, 5.05]}}, "change of HSE06's formation energy in a cell of twice the area, eV": 0.13, "higher_forms_without_the_electronic_search": {"r²SCAN": [{"eV_higher": 0.51, "net_spin_moment_mu_B": 0, "new_bonds_angstrom": {"O178–Ge209": 1.73, "O181–Ge209": 1.75, "O187–Ge209": 1.74, "O202–Ge209": 1.73}}]}}], "to_add_to_HSE06's_formation_energies_eV": {"with Si from amorphous SiO₂ that is in equilibrium with the element O": -8.58}, "charges_tried_and_not_held": {"r²SCAN": {"−1": "an electron lay in the stack's own empty states, wholly or in part", "−2": "an electron lay in the stack's own empty states, wholly or in part"}}, "agreement_of_the_functionals": {"formation_energies_of_one_sign": "1 of 1"}, "run_times": ["r²SCAN relaxation in our DFT code, 9 runs (208 atoms): 37 to 527 s each on 16 vCPUs (AMD EPYC, Intel Xeon, Intel Xeon 6975P-C).", "search of the defect's forms with the learned potential PET-MAD, 2 runs (208 atoms): 185 to 270 s each on 16 vCPUs (AMD EPYC).", "r²SCAN single point with a search for lower states in our DFT code, 3 runs (208 atoms): 93 to 103 s each on 16 vCPUs (AMD EPYC).", "r²SCAN rough single points on the proposed forms in our DFT code, 2 runs (208 atoms): 22 to 57 s each on 16 vCPUs (AMD EPYC, Intel Xeon 6975P-C).", "relaxations with a learned potential, and not DFT, 2 runs (208 atoms): 6 to 10 s each on one shared H100.", "HSE06 relaxation in our DFT code, 2 runs (208 atoms): 212 to 221 s each on 16 vCPUs (AMD EPYC).", "HSE06 single point with a search for lower states in our DFT code (208 atoms): 34 s on one H100.", "HSE06 single point with a search for lower states in our DFT code (208 atoms): 545 s on 32 vCPUs (AMD EPYC).", "HISS single point with a search for lower states in our DFT code (208 atoms): 1,030 s on 32 vCPUs (Intel Xeon).", "HISS single point with a search for lower states in our DFT code (208 atoms): 58 s on one H200.", "TASK single point with a search for lower states in our DFT code, 2 runs (208 atoms): 91 to 162 s each on 16 vCPUs (AMD EPYC, Intel Xeon 6975P-C).", "HSE06 relaxation in our DFT code (416 atoms): 40 s on one H200.", "HSE06 relaxation in our DFT code (416 atoms): 642 s on 32 vCPUs (AMD EPYC)."]}